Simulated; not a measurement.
{"material": "amorphous Si₀.₉Al₀.₁O₁.₉₅ on Si", "family": "amorphous insulators on silicon, germanium and other cubic channels", "design": {"channel": "Si", "host": "Si", "guest": "Al", "share": 0.1, "nitrogen": 0}, "what": "one cell of amorphous Si₀.₉Al₀.₁O₁.₉₅", "formula": "Al4O78Si36", "method": "Quenched from the melt with the learned potential PET-MAD, which also gave the vibrations, and relaxed with its cell in r²SCAN (our DFT code). The gap with vibrations is from one snapshot, so its difference from the gap at rest is noisy. A gap is at Γ. It passes over one filled level for every 20 anions, and up to as many empty ones that are spread over fewer than ten atoms. The optical permittivity is from r²SCAN in VASP.", "check_against_measurements": {"summary": "This method failed its check, against internal photoemission from one group on 12 channels and photoemission from seven groups on silicon. Between channels, a change in the insulator's conduction edge over the channel's valence edge was 0.68 eV off (root mean square), where 0.5 was allowed and predicting no change gives 0.70. A change of insulator was 0.69 eV off for electrons, against 0.64, and 0.87 for holes, against 0.92. Without silica, both were about twice as far off as predicting no change. Against internal photoemission, the conduction edges of insulators other than silica lay 0.5 eV too low on silicon, on average, and 0.5 eV too high on germanium. Barriers for holes were 0.7 eV too high on average, and Al₂O₃'s and HfO₂'s on silicon 0.9 to 2.3 eV too high. Nine of the alloy channels weren't compared, SiGe among them. The channel's gap, which the barrier for electrons subtracts, is unchecked, as are the density, the permittivity and the bonds.", "properties": {}}, "caveats": ["By our own rule, a cell is partly crystallised if its cations' strongest Bragg peak is over half a perfect crystal's. Glassy ones have 0.15 to 0.4 of it, and some lie between.", "The hybrid's gaps of these glasses can miss those of real films by about 2 eV either way. Silica's is 9.9 eV against a measured 8.9 (Afanas'ev and Stesmans, 2000)."], "quench_ps": 13.8, "partly_crystallised": false, "density_g_cm3": 2.317, "optical_permittivity_zz": 2.212, "gap_ev": {"r2scan": 5.45, "hse06": 6.563, "dielectric_dependent_pbe0": 9.453, "dielectric_dependent_pbe0_with_vibrations": 8.879}, "cations": {"Al": {"anions_around": 4.0, "median_bond_angstrom": 1.753}, "Si": {"anions_around": 4.0, "median_bond_angstrom": 1.62}}, "largest_force_left_ev_angstrom": 0.035, "structure_from_learned_potential": {"lattice_angstrom": [[11.946, 0.0, 0.0], [0.0, 11.946, 0.0], [0.0, 0.0, 11.946]], "sites_fractional": [["O", 0.6511, 0.8832, 0.3936], ["Si", 0.0747, 0.7574, 0.6676], ["O", 0.3919, 0.0413, 0.9836], ["O", 0.7532, 0.3634, 0.224], ["Si", 0.5145, 0.554, 0.4132], ["O", 0.9993, 0.4681, 0.6948], ["Si", 0.679, 0.5467, 0.7795], ["O", 0.6062, 0.7517, 0.1795], ["O", 0.7167, 0.653, 0.8689], ["Al", 0.8293, 0.6134, 0.9792], ["O", 0.169, 0.9734, 0.0773], ["O", 0.1979, 0.1534, 0.901], ["O", 0.3556, 0.6169, 0.6825], ["O", 0.1788, 0.7725, 0.7594], ["O", 0.1498, 0.6598, 0.6017], ["O", 0.919, 0.2181, 0.3301], ["O", 0.0895, 0.8129, 0.1959], ["O", 0.8088, 0.3836, 0.4303], ["Si", 0.6253, 0.9272, 0.6763], ["Si", 0.0569, 0.0147, 0.6232], ["O", 0.1234, 0.1783, 0.3189], ["O", 0.4379, 0.795, 0.0575], ["O", 0.5713, 0.5807, 0.7071], ["O", 0.3757, 0.5642, 0.1238], ["O", 0.5478, 0.2298, 0.7023], ["Si", 0.5985, 0.1399, 0.7881], ["Si", 0.503, 0.1058, 0.0184], ["O", 0.8139, 0.2951, 0.0154], ["Si", 0.6205, 0.7838, 0.4881], ["Al", 0.5712, 0.0011, 0.3374], ["O", 0.5463, 0.6847, 0.4356], ["Si", 0.3389, 0.4458, 0.0646], ["O", 0.1184, 0.2805, 0.721], ["Al", 0.8049, 0.8455, 0.4119], ["Si", 0.7453, 0.4482, 0.3292], ["O", 0.4015, 0.5429, 0.3397], ["O", 0.1886, 0.9688, 0.3136], ["Si", 0.8769, 0.6615, 0.2358], ["O", 0.9206, 0.0637, 0.6682], ["Si", 0.8916, 0.1858, 0.0319], ["O", 0.7568, 0.9115, 0.1734], ["O", 0.1389, 0.6701, 0.0296], ["O", 0.7117, 0.002, 0.605], ["Si", 0.5535, 0.4621, 0.9694], ["O", 0.614, 0.3922, 0.0659], ["Si", 0.651, 0.7786, 0.8668], ["O", 0.2829, 0.105, 0.463], ["Si", 0.1125, 0.685, 0.1634], ["O", 0.4177, 0.2609, 0.5324], ["Si", 0.7083, 0.0382, 0.1496], ["Si", 0.342, 0.6172, 0.2442], ["O", 0.0037, 0.0238, 0.2238], ["O", 0.1759, 0.5691, 0.814], ["O", 0.5405, 0.5973, 0.989], ["O", 0.4271, 0.416, 0.9646], ["Si", 0.424, 0.274, 0.6664], ["Si", 0.48, 0.8127, 0.1858], ["O", 0.7979, 0.5031, 0.0585], ["O", 0.7952, 0.5318, 0.7146], ["O", 0.4795, 0.5015, 0.531], ["O", 0.7487, 0.7523, 0.5137], ["O", 0.8112, 0.178, 0.5149], ["Si", 0.3677, 0.2289, 0.185], ["O", 0.1429, 0.0648, 0.7108], ["O", 0.9873, 0.3084, 0.5357], ["O", 0.3937, 0.7403, 0.2594], ["O", 0.5566, 0.8451, 0.5929], ["O", 0.9309, 0.5845, 0.8827], ["O", 0.3234, 0.2046, 0.7249], ["O", 0.3362, 0.3598, 0.1645], ["Si", 0.1979, 0.178, 0.7706], ["Si", 0.8237, 0.0505, 0.5529], ["Si", 0.8689, 0.1572, 0.7816], ["O", 0.8143, 0.0953, 0.0914], ["O", 0.2657, 0.1591, 0.1386], ["O", 0.3322, 0.6559, 0.9206], ["O", 0.6964, 0.8257, 0.9832], ["O", 0.6694, 0.0846, 0.2681], ["O", 0.6965, 0.8481, 0.7626], ["Si", 0.9254, 0.5684, 0.7486], ["Si", 0.4036, 0.1638, 0.4376], ["O", 0.5573, 0.1721, 0.9108], ["Si", 0.2292, 0.6489, 0.7156], ["Si", 0.7129, 0.8015, 0.115], ["O", 0.2068, 0.627, 0.243], ["O", 0.9959, 0.619, 0.1903], ["O", 0.2218, 0.4719, 0.0022], ["O", 0.4182, 0.4049, 0.7083], ["O", 0.5181, 0.7629, 0.8606], ["O", 0.0779, 0.0558, 0.4975], ["O", 0.608, 0.0276, 0.0588], ["O", 0.8999, 0.2774, 0.7334], ["O", 0.9243, 0.1401, 0.9042], ["O", 0.6362, 0.4471, 0.8602], ["O", 0.3954, 0.2223, 0.3167], ["Si", 0.8855, 0.273, 0.4496], ["Si", 0.1711, 0.0758, 0.396], ["Al", 0.2528, 0.0785, 0.0178], ["Si", 0.4537, 0.5256, 0.6592], ["O", 0.5556, 0.015, 0.751], ["O", 0.9938, 0.2125, 0.1189], ["O", 0.4812, 0.1974, 0.1162], ["O", 0.4877, 0.9341, 0.2373], ["O", 0.6189, 0.4843, 0.362], ["O", 0.9596, 0.6914, 0.6987], ["O", 0.871, 0.9642, 0.4644], ["Si", 0.1167, 0.9465, 0.197], ["Si", 0.0095, 0.159, 0.2457], ["O", 0.8158, 0.7057, 0.1087], ["O", 0.7368, 0.1381, 0.7833], ["Si", 0.4516, 0.6998, 0.9637], ["Si", 0.7469, 0.3852, 0.091], ["Si", 0.2116, 0.5939, 0.9435], ["Si", 0.006, 0.3353, 0.6691], ["O", 0.0422, 0.8803, 0.6229], ["O", 0.8093, 0.5629, 0.2951], ["O", 0.5015, 0.0724, 0.4412], ["O", 0.874, 0.7705, 0.3104]]}, "structure_after_r2scan": {"lattice_angstrom": [[11.898, 0.209, 0.017], [0.209, 12.076, -0.285], [0.017, -0.285, 11.819]], "sites_fractional": [["O", 0.6449, 0.8816, 0.3943], ["Si", 0.0692, 0.7554, 0.6644], ["O", 0.3945, 0.0451, 0.9844], ["O", 0.7685, 0.3659, 0.2194], ["Si", 0.5171, 0.5556, 0.414], ["O", 0.0004, 0.4641, 0.6897], ["Si", 0.6808, 0.5429, 0.7764], ["O", 0.6088, 0.7578, 0.1771], ["O", 0.7166, 0.6502, 0.8673], ["Al", 0.8324, 0.6099, 0.9764], ["O", 0.1739, 0.9743, 0.0738], ["O", 0.1937, 0.1518, 0.9043], ["O", 0.3557, 0.6196, 0.6727], ["O", 0.1708, 0.7678, 0.7601], ["O", 0.1478, 0.6586, 0.593], ["O", 0.9072, 0.2078, 0.3327], ["O", 0.0877, 0.8149, 0.1852], ["O", 0.8047, 0.3833, 0.4336], ["Si", 0.6264, 0.9303, 0.6819], ["Si", 0.0563, 0.0111, 0.623], ["O", 0.1156, 0.1731, 0.324], ["O", 0.4324, 0.7938, 0.0583], ["O", 0.5689, 0.576, 0.7097], ["O", 0.3816, 0.5631, 0.1233], ["O", 0.5422, 0.2325, 0.7124], ["Si", 0.5975, 0.1458, 0.7965], ["Si", 0.5044, 0.1067, 0.0243], ["O", 0.8141, 0.2881, 0.009], ["Si", 0.6177, 0.7869, 0.49], ["Al", 0.5686, 0.0019, 0.3388], ["O", 0.5459, 0.6842, 0.4447], ["Si", 0.3459, 0.4452, 0.0617], ["O", 0.1141, 0.2753, 0.7242], ["Al", 0.8007, 0.8464, 0.4138], ["Si", 0.7529, 0.4503, 0.3285], ["O", 0.4022, 0.55, 0.3418], ["O", 0.191, 0.9665, 0.308], ["Si", 0.88, 0.6573, 0.2358], ["O", 0.9195, 0.0678, 0.6669], ["Si", 0.8909, 0.1792, 0.0324], ["O", 0.7638, 0.9118, 0.1725], ["O", 0.1409, 0.6659, 0.0229], ["O", 0.7122, 0.0015, 0.6114], ["Si", 0.5607, 0.4637, 0.967], ["O", 0.6239, 0.406, 0.0687], ["Si", 0.6522, 0.7772, 0.8655], ["O", 0.2782, 0.1065, 0.4641], ["Si", 0.1144, 0.686, 0.158], ["O", 0.4067, 0.2635, 0.5409], ["Si", 0.7107, 0.037, 0.1522], ["Si", 0.3466, 0.6227, 0.2445], ["O", 0.0018, 0.0202, 0.2197], ["O", 0.182, 0.5646, 0.8031], ["O", 0.5421, 0.5981, 0.9846], ["O", 0.4385, 0.4114, 0.9628], ["Si", 0.4179, 0.2776, 0.6757], ["Si", 0.4793, 0.8151, 0.186], ["O", 0.8158, 0.4972, 0.0505], ["O", 0.7957, 0.5311, 0.7055], ["O", 0.4875, 0.4946, 0.5272], ["O", 0.7478, 0.7579, 0.5151], ["O", 0.7991, 0.1791, 0.5199], ["Si", 0.362, 0.2348, 0.1899], ["O", 0.1454, 0.0626, 0.7084], ["O", 0.9794, 0.2956, 0.5392], ["O", 0.4009, 0.7422, 0.2623], ["O", 0.5531, 0.8537, 0.596], ["O", 0.9338, 0.5895, 0.8756], ["O", 0.3214, 0.2092, 0.7353], ["O", 0.336, 0.3638, 0.1614], ["Si", 0.1958, 0.1759, 0.774], ["Si", 0.8183, 0.0531, 0.5546], ["Si", 0.8679, 0.161, 0.7842], ["O", 0.8121, 0.0959, 0.0929], ["O", 0.2613, 0.1663, 0.1404], ["O", 0.3358, 0.652, 0.9146], ["O", 0.7006, 0.8247, 0.9828], ["O", 0.6686, 0.0809, 0.2744], ["O", 0.6958, 0.8463, 0.7636], ["Si", 0.9251, 0.5694, 0.7402], ["Si", 0.3947, 0.1687, 0.4406], ["O", 0.5592, 0.1772, 0.9234], ["Si", 0.2269, 0.6471, 0.7078], ["Si", 0.7169, 0.8024, 0.1149], ["O", 0.2111, 0.6371, 0.2407], ["O", 0.0017, 0.6195, 0.1869], ["O", 0.2318, 0.4708, 0.9925], ["O", 0.4139, 0.411, 0.7104], ["O", 0.519, 0.7631, 0.8604], ["O", 0.0765, 0.0454, 0.4961], ["O", 0.6094, 0.0254, 0.0611], ["O", 0.8977, 0.2807, 0.7435], ["O", 0.9262, 0.1307, 0.9027], ["O", 0.646, 0.4449, 0.8569], ["O", 0.381, 0.2324, 0.3246], ["Si", 0.8748, 0.2677, 0.4538], ["Si", 0.1681, 0.072, 0.3963], ["Al", 0.2526, 0.08, 0.0189], ["Si", 0.4537, 0.5233, 0.6562], ["O", 0.5576, 0.0209, 0.7608], ["O", 0.9911, 0.2071, 0.1221], ["O", 0.4806, 0.1962, 0.1289], ["O", 0.4825, 0.9378, 0.2376], ["O", 0.6238, 0.4907, 0.353], ["O", 0.9557, 0.6892, 0.6903], ["O", 0.8661, 0.9657, 0.4617], ["Si", 0.1181, 0.9449, 0.1905], ["Si", 0.0037, 0.1536, 0.2473], ["O", 0.8157, 0.6997, 0.1092], ["O", 0.7355, 0.1465, 0.7861], ["Si", 0.4522, 0.6998, 0.9593], ["Si", 0.7576, 0.3883, 0.0866], ["Si", 0.2176, 0.5893, 0.9345], ["Si", 0.0016, 0.3307, 0.6724], ["O", 0.0376, 0.8791, 0.6254], ["O", 0.8205, 0.5601, 0.298], ["O", 0.4971, 0.08, 0.4417], ["O", 0.8723, 0.7682, 0.3113]]}, "run_times": ["r²SCAN and HSE06 on the channel's crystal in our DFT code (8 atoms): 26 s on 16 vCPUs (Intel Xeon).", "melt, quench and vibrations of the glass with PET-MAD, 6 runs (118 atoms): 2,426 to 2,746 s each on 4 vCPUs (AMD EPYC).", "r²SCAN relaxation of the glass in our DFT code, 6 runs (118 atoms): 82 to 181 s each on 16 vCPUs (AMD EPYC, Intel Xeon).", "levels of the glass in our DFT code, once with HSE06 and twice with dielectric-dependent PBE0, 6 runs (118 atoms): 219 to 574 s each on 16 vCPUs (AMD EPYC, Intel Xeon).", "melt and quench of the insulator on the channel with PET-MAD, 10 runs (231 atoms): 1,100 to 1,548 s each on 16 vCPUs (AMD EPYC).", "r²SCAN relaxation of the stack in our DFT code, 10 runs (231 atoms): 100 to 411 s each on 16 vCPUs (AMD EPYC, Intel Xeon)."]}